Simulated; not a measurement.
{"property": "core-level binding energies and their shifts (XPS)", "surface": "bare NiSi(010), in the setting Pnma, whose b is the shortest axis", "species": "MoCl5 (molybdenum pentachloride), adsorbed whole. Its Mo is bonded to 2 Si of the surface; 1 of its Cl is bonded to 1 Ni of the surface; 2 of its Cl are each bonded to 1 Si of the surface; 1 of its Cl is bonded to 2 Ni of the surface.", "structure_from": "r²SCAN+rVV10 in our DFT code relaxed it, after a search with a learned potential. It's the lowest structure found in which the adsorbate stays whole, but the search also met a lower product of a reaction. In that functional it lies at -4.59 eV from the clean slab and the free adsorbate.", "series": ["Core levels after adsorption of compounds of Mo on bare NiSi(010), in the setting Pnma, whose b is the shortest axis, changing the ligands", "Core levels after adsorption of the compounds MCl5 on bare NiSi(010), in the setting Pnma, whose b is the shortest axis, changing the central atom M", "Core levels after adsorption of MoCl5 on bare silicides and aluminides, changing the compound"], "slab": "The slab was cut from the bulk crystal, with 5 atomic layers. The lowest 2 are held at the bulk's places. Here its cell has 40 Ni, 40 Si, Mo and 5 Cl in all, on 1.13 nm², which makes 0.89 of the added species per nm². This five-layer slab takes a (1×2) distortion of up to 0.5 Å, which is calculated and not a measured one, and an adsorbate can change it. The clean face is metastable, as a rearranged form of a slab of 80 atoms lies about 0.1 eV lower in r²SCAN+rVV10.", "definition": "A binding energy is the energy that takes one electron out of that atom's core shell, with the other electrons relaxed and the nuclei held, as in the main line of an X-ray photoelectron spectrum (XPS). It counts from the Fermi level. For a shift from a gas, the clean face's work function is added. A shift is this line less the other, so that a positive one is a higher binding energy. Its initial-state part is the change in the depth of the shell's Kohn–Sham level without a hole, and its final-state part is the rest, which is negative where the hole is better screened. Satellites, multiplets and vibrations are left out.", "method": "Plane-wave PAW DFT in VASP 6.6.1, in r²SCAN, RPBE and PBEsol, all on that one structure, with a cutoff of 450 eV, real-space projectors, Gaussian smearing of 0.15 eV, a shifted 3×3 mesh, and the Coulomb kernel cut off across the vacuum. The PAW files are Ni, Si_GW, Mo_sv and Cl_GW. Each energy is the difference of two self-consistent total energies, with and without the hole (ΔSCF). The hole is spherical and has no spin, and the rest of the core is frozen. The runs are spin-polarised, with a free moment. The electron goes to the Fermi level. Our own classical correction, for a charge and its mirror image with the calculated dipole, takes out the repulsion of the hole's periodic images. Charges are Bader's, from critic2, and count the hole's own. They're only a rough guide to a shift, since a hole makes its atom's basin swell, and the border between two atoms of one element moves easily. So a species' gain of Bader electrons overstates what the hole draws from the slab, most of all where its atom is bonded to the surface. A bond here is a distance within about 0.4 Å of the sum of two covalent radii.", "scale": "The calculation gives only differences, so each functional is made to match one measured line of each element, which no shift depends on: Mo 3d5/2 at 227.9 eV from the Fermi level in molybdenum (as given by the X-Ray Data Booklet); Cl 2p3/2 at 207.39 eV in HCl gas (as given by Beach, 1985); Si 2p3/2 at 107.1 eV in SiH4 gas (our estimate from the 107.3 eV that Ozaki et al., 2016 give for Si 2p, which we take for the doublet's centre); Ni 2p3/2 at 852.8 eV from the Fermi level in NiAl (as given by Hsu et al., 1988).", "known_errors": "Our lab check was on faces of metals, clean and with atoms or small molecules. r²SCAN missed 19 measured shifts of the substrate's own top atoms by 0.07 eV on average, or 20% of their mean size (RPBE by 0.06 eV and PBEsol by 0.06 eV), and by 0.1 at most, and had the right sign in 15 of the 15 of 0.2 eV or more. It missed 34 binding energies by 0.20 eV on average, or 0.05% (RPBE by 0.26 eV and PBEsol by 0.27 eV), and by 0.7 at most. In a change of those from one species or surface to another it missed by 0.29 eV, or 23% of the changes' mean size. That met our own marks. It had no case like this one, with such a species on this sort of substrate, so these values' errors may be larger. A transition metal's own line in a compound is less sure: r²SCAN missed 6 measured shifts of Ti, Cr, Fe and Co between gases by 0.45 eV on average, or 18% (HSE06 by 0.30 eV). The scale of Mo and Ni is set in a metallic crystal, and carries over to other materials less well. On such scales r²SCAN's binding energies of gases were off from measurements by -0.1 to +0.1 eV for Sn, -1.2 to -0.3 eV for Ti, -1.1 to -0.3 eV for Cr, +0.3 to +0.4 eV for Fe and +0.2 to +0.9 eV for Co (at most 0.3%), and no other element was tested. A distance between such a line and another element's has that error too, and shifts between like compounds should be surer. On the molecules by which we chose the PAW files, r²SCAN's shifts differed on average from those of all-electron PySCF, whose whole core relaxes, by 0.17 eV for Mo (3%; 4 molecules; 0.04 eV in the final-state part alone), 0.09 eV for Cl (3%; 7 molecules; 0.03 eV in the final-state part alone), 0.18 eV for Si (7%; 6 molecules; 0.11 eV in the final-state part alone) and 0.08 eV for Ni (8%; 3 molecules; 0.23 eV in the final-state part alone). In tests on Al, Cu or Ru, a line moved by 0.02 eV on average and 0.07 at most with the holes twice as far apart, at the same coverage (6 holes, in PBEsol); by 0.01 eV on average and 0.02 at most with a finer k-mesh (6 holes, in PBEsol); by 0.04 eV on average and 0.14 at most with a cutoff of 600 eV and exact projectors (6 holes, in r²SCAN). At the top of a tall species the holes' distance moved one by 0.11 eV. No thicker slab of a metal was tested. No shift of a surface species from a free molecule was checked against measurements, and such a one also has the error of the face's vacuum level. The lines are for this coverage, and include the field of the species in the other cells. In three PBEsol tests outside metals, a quarter of the coverage moved a line by 0.14 to 0.37 eV, or 14 to 27% of the species' change to the vacuum level. A line also depends on its structure: bonds 0.02 Å shorter moved one molecule's Hf 4f by 0.22 eV.", "doubts_on_the_structure": ["It counts as whole, but has 1 Mo–Cl bond stretched by over 18%, and so has gone part of the way to a reaction."], "not_calculated": "The lines of 1 further sort of atom in or beside the species.", "substrate": {"about": "Its own lines are of a hole in a supercell of 96 atoms of the bulk crystal, at the slab's calculated lattice. The scales' crystals have lattices of their own, so even a pure metal's line can differ a little from the one that sets its scale.", "binding_energy_eV": {"Ni 2p3/2": {"r²SCAN": 853.74, "RPBE": 853.68, "PBEsol": 853.66}, "Si 2p3/2": {"r²SCAN": 99.57, "RPBE": 99.68, "PBEsol": 99.77}}, "clean_face's_work_function_eV": {"r²SCAN": 4.72, "RPBE": 4.54, "PBEsol": 4.73}, "work_function_with_the_species_in_r²SCAN_eV": 5.49}, "lines": [{"line": "Mo 3d5/2", "atom": "Mo1", "which_is": "Mo in MoCl5, bonded to 5 Cl, and to 2 Si of the surface", "atoms_like_it_with_itself": 1, "bond_lengths_ang": {"Cl": [2.3, 2.41, 2.48, 2.65, 2.66], "surface Si": [2.54, 2.9]}, "height_over_the_clean_face's_outermost_heavy_atom_ang": 1.9, "doubt": "The atom has a moment, so its measured line is split by the hole's spin, and this is only about the mean of those parts.", "binding_energy_eV": {"r²SCAN": 228.59, "RPBE": 228.38, "PBEsol": 228.32}, "shifts": [{"from": "free Mo(CO)6's Mo bonded to 6 C", "eV": {"r²SCAN": -1.54, "RPBE": -1.79, "PBEsol": -1.74}, "initial-state_part_in_r²SCAN_eV": 1.44, "final-state_part_in_r²SCAN_eV": -2.98}], "in_r²SCAN": {"bader_charge_without_and_with_the_hole_e": [1.35, 0.92], "species'_gain_of_bader_electrons_with_the_hole": 1.24, "moment_without_and_with_the_hole_muB": [1.66, 0.7], "correction_for_the_hole's_images_already_included_eV": 0.0}}, {"line": "Cl 2p3/2", "atom": "Cl2", "which_is": "Cl in MoCl5, bonded to Mo, and to 2 Ni of the surface", "atoms_like_it_with_itself": 1, "bond_lengths_ang": {"Mo": [2.66], "surface Ni": [2.38, 2.61]}, "height_over_the_clean_face's_outermost_heavy_atom_ang": 2.0, "binding_energy_eV": {"r²SCAN": 198.16, "RPBE": 198.24, "PBEsol": 198.31}, "shifts": [{"from": "free HCl's Cl bonded to H", "eV": {"r²SCAN": -4.51, "RPBE": -4.61, "PBEsol": -4.35}, "initial-state_part_in_r²SCAN_eV": -0.09, "final-state_part_in_r²SCAN_eV": -4.42}], "in_r²SCAN": {"bader_charge_without_and_with_the_hole_e": [-0.55, -0.04], "species'_gain_of_bader_electrons_with_the_hole": 0.59, "correction_for_the_hole's_images_already_included_eV": -0.01}}, {"line": "Cl 2p3/2", "atom": "Cl3", "which_is": "Cl in MoCl5, bonded to Mo, and to Si of the surface", "atoms_like_it_with_itself": 2, "bond_lengths_ang": {"Mo": [2.65], "surface Si": [2.21]}, "height_over_the_clean_face's_outermost_heavy_atom_ang": 2.0, "binding_energy_eV": {"r²SCAN": 199.04, "RPBE": 199.03, "PBEsol": 199.07}, "shifts": [{"from": "free HCl's Cl bonded to H", "eV": {"r²SCAN": -3.63, "RPBE": -3.82, "PBEsol": -3.59}, "initial-state_part_in_r²SCAN_eV": 0.45, "final-state_part_in_r²SCAN_eV": -4.08}], "in_r²SCAN": {"bader_charge_without_and_with_the_hole_e": [-0.69, -0.09], "species'_gain_of_bader_electrons_with_the_hole": 0.53, "range_of_the_like_atoms'_initial-state_shifts_from_this_one_eV": [0.0, 0.25], "correction_for_the_hole's_images_already_included_eV": -0.01}}, {"line": "Cl 2p3/2", "atom": "Cl4", "which_is": "Cl in MoCl5, bonded to Mo, and to Ni of the surface", "atoms_like_it_with_itself": 1, "bond_lengths_ang": {"Mo": [2.41], "surface Ni": [2.26]}, "height_over_the_clean_face's_outermost_heavy_atom_ang": 2.4, "binding_energy_eV": {"r²SCAN": 198.36, "RPBE": 198.42, "PBEsol": 198.45}, "shifts": [{"from": "free HCl's Cl bonded to H", "eV": {"r²SCAN": -4.31, "RPBE": -4.44, "PBEsol": -4.21}, "initial-state_part_in_r²SCAN_eV": -0.22, "final-state_part_in_r²SCAN_eV": -4.09}], "in_r²SCAN": {"bader_charge_without_and_with_the_hole_e": [-0.52, -0.01], "species'_gain_of_bader_electrons_with_the_hole": 0.66, "correction_for_the_hole's_images_already_included_eV": -0.02}}, {"line": "Cl 2p3/2", "atom": "Cl5", "which_is": "Cl in MoCl5, bonded to Mo", "atoms_like_it_with_itself": 1, "bond_lengths_ang": {"Mo": [2.3]}, "height_over_the_clean_face's_outermost_heavy_atom_ang": 4.2, "doubt": "The hole draws much of an electron from the slab, although it lies over 4 Å above the surface. That state may be weak in a spectrum, whose main line would then lie higher.", "binding_energy_eV": {"r²SCAN": 197.62, "RPBE": 197.64, "PBEsol": 197.65}, "shifts": [{"from": "free HCl's Cl bonded to H", "eV": {"r²SCAN": -5.05, "RPBE": -5.21, "PBEsol": -5.01}, "initial-state_part_in_r²SCAN_eV": -1.13, "final-state_part_in_r²SCAN_eV": -3.92}], "in_r²SCAN": {"bader_charge_without_and_with_the_hole_e": [-0.5, 0.02], "species'_gain_of_bader_electrons_with_the_hole": 0.86, "correction_for_the_hole's_images_already_included_eV": -0.08}}, {"line": "Si 2p3/2", "atom": "Si6", "which_is": "surface Si bonded to 4 Ni and Si, and to Cl and Mo of the species", "atoms_like_it_with_itself": 1, "bond_lengths_ang": {"Ni": [2.29, 2.37, 2.37, 2.41], "Si": [2.43], "species Cl": [2.21], "species Mo": [2.9]}, "height_over_the_clean_face's_outermost_heavy_atom_ang": 0.0, "binding_energy_eV": {"r²SCAN": 100.04, "RPBE": 100.09, "PBEsol": 100.18}, "shifts": [{"from": "the substrate's own line", "eV": {"r²SCAN": 0.47, "RPBE": 0.41, "PBEsol": 0.41}, "initial-state_part_in_r²SCAN_eV": 0.38, "final-state_part_in_r²SCAN_eV": 0.09}], "in_r²SCAN": {"bader_charge_without_and_with_the_hole_e": [0.63, -0.12], "correction_for_the_hole's_images_already_included_eV": 0.0}}, {"line": "Ni 2p3/2", "atom": "Ni7", "which_is": "surface Ni bonded to 5 Si, and to Cl of the species", "atoms_like_it_with_itself": 1, "bond_lengths_ang": {"Si": [2.28, 2.36, 2.42, 2.47, 2.54], "species Cl": [2.61]}, "height_over_the_clean_face's_outermost_heavy_atom_ang": 0.0, "binding_energy_eV": {"r²SCAN": 852.61, "RPBE": 852.6, "PBEsol": 852.61}, "shifts": [{"from": "the substrate's own line", "eV": {"r²SCAN": -1.13, "RPBE": -1.08, "PBEsol": -1.06}, "initial-state_part_in_r²SCAN_eV": -0.94, "final-state_part_in_r²SCAN_eV": -0.19}], "in_r²SCAN": {"bader_charge_without_and_with_the_hole_e": [-0.14, 0.16], "correction_for_the_hole's_images_already_included_eV": 0.0}}, {"line": "Ni 2p3/2", "atom": "Ni8", "which_is": "surface Ni bonded to 4 Si, and to Cl of the species", "atoms_like_it_with_itself": 2, "bond_lengths_ang": {"Si": [2.24, 2.24, 2.29, 2.39], "species Cl": [2.38]}, "height_over_the_clean_face's_outermost_heavy_atom_ang": 0.1, "binding_energy_eV": {"r²SCAN": 852.85, "RPBE": 852.81, "PBEsol": 852.81}, "shifts": [{"from": "the substrate's own line", "eV": {"r²SCAN": -0.89, "RPBE": -0.87, "PBEsol": -0.86}, "initial-state_part_in_r²SCAN_eV": -0.82, "final-state_part_in_r²SCAN_eV": -0.07}], "in_r²SCAN": {"bader_charge_without_and_with_the_hole_e": [-0.32, 0.04], "range_of_the_like_atoms'_initial-state_shifts_from_this_one_eV": [0.0, 0.08], "correction_for_the_hole's_images_already_included_eV": 0.0}}, {"line": "Si 2p3/2", "atom": "Si9", "which_is": "surface Si bonded to 4 Ni and Si, and to Mo of the species", "atoms_like_it_with_itself": 1, "bond_lengths_ang": {"Ni": [2.25, 2.32, 2.39, 2.47], "Si": [2.52], "species Mo": [2.54]}, "height_over_the_clean_face's_outermost_heavy_atom_ang": 0.0, "binding_energy_eV": {"r²SCAN": 99.02, "RPBE": 99.14, "PBEsol": 99.25}, "shifts": [{"from": "the substrate's own line", "eV": {"r²SCAN": -0.54, "RPBE": -0.53, "PBEsol": -0.52}, "initial-state_part_in_r²SCAN_eV": -0.49, "final-state_part_in_r²SCAN_eV": -0.05}], "in_r²SCAN": {"bader_charge_without_and_with_the_hole_e": [0.38, -0.44], "correction_for_the_hole's_images_already_included_eV": 0.0}}], "agreement_of_the_functionals": {"shifts_whose_sign_they_agree_on": 9, "shifts_whose_sign_they_disagree_on": 0, "their_mean_span": "0.15 eV, or 6% of the shifts' mean size"}, "clean_face's_top_atoms'_binding_energies_in_r²SCAN_eV": ["Si bonded to 4 Ni and Si, 0.0 Å deep: 98.99", "Ni bonded to 4 Si, 0.0 Å deep: 852.90", "Si bonded to 5 Ni, 0.0 Å deep: 99.49", "Ni bonded to 5 Si, 0.1 Å deep: 852.82", "Ni bonded to 6 Si, 1.4 Å deep: 853.49", "Si bonded to 6 Ni and Si, 1.7 Å deep: 99.35", "Ni bonded to 6 Si, 2.0 Å deep: 853.55"], "structure": {"about": "In Å, with z along the outward normal. The atoms with lines are numbered, and the rest of the species and the slab's nearest atoms follow.", "cell_ang": [[10.179, 0.0, 0.0], [0.0, 11.095, 0.0], [0.0, 0.0, 21.0]], "atoms": ["Mo1 0.00 0.00 0.00", "Cl2 1.12 2.42 0.01", "Cl3 -2.64 -0.21 0.02", "Cl4 -0.31 -2.35 0.45", "Cl5 -0.26 0.50 2.23", "Si6 1.84 -1.19 -1.90", "Ni7 0.07 3.78 -1.96", "Ni8 2.53 2.98 -1.82", "Si9 -0.81 1.48 -1.90", "Cl 2.43 -0.52 0.13", "Si -3.27 -1.12 -1.90", "Si 3.54 3.93 -3.59", "Si 4.28 1.59 -2.03", "Ni -2.46 3.00 -1.94", "Ni 0.08 -2.65 -1.75", "Si -1.46 3.93 -3.64", "Si 1.10 2.13 -3.40", "Ni 0.22 -0.11 -3.24", "Si 1.90 5.27 -2.03", "Ni 2.70 -3.39 -2.11", "Ni -2.34 0.45 -3.43", "Ni 2.73 0.47 -3.40", "Si 3.68 -1.73 -3.39", "Si -0.69 6.21 -2.01", "Ni 0.23 5.39 -3.94", "Ni 5.22 3.71 -2.09", "Si 1.01 -3.57 -3.58", "Si -0.71 0.98 -5.12", "Si 1.78 -0.65 -5.16", "Ni 0.10 3.19 -5.23", "Ni 2.66 2.50 -5.20", "Ni -2.46 -3.38 -2.08", "Si -3.91 2.09 -3.39", "Si -1.37 -1.78 -3.34"]}, "run_times": ["the ground state of a slab in VASP, in PBEsol and then RPBE and then r²SCAN (86 atoms): 2,914 s on 16 vCPUs (AMD EPYC).", "a core hole of a slab in VASP, in PBEsol and then RPBE and then r²SCAN, 9 runs (86 atoms): 2,887 to 5,121 s each on 16 vCPUs (AMD EPYC, Intel Xeon)."]}